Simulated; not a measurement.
{"formula": "Hf2Ti4N3S3", "space_group": "C2/c", "property": "plasma frequency and Fermi velocity", "method": {"name": "r²SCAN", "program": "The DFT code and BoltzTraP2 26.3.1", "known_error": "In our tests on 28 metals, its plasma frequencies missed the measured ones by 13% in the median and were mostly too high, most of all in the magnets Fe and FeSn, at 1.7 and 2.6 times the measured."}, "notes": ["BoltzTraP2 interpolated the bands from 481 irreducible k-points. The sums over the Fermi surface are at 300 K, without spin–orbit coupling. The plasma frequency is Drude's, unscreened. All electrons are taken to have one mean free path λ, which isn't calculated. Correlations that make electrons heavier are left out."], "values": {"plasma_frequency_eV": 3.51, "rms_fermi_velocity_1e5_m_per_s": 3.79, "resistivity_times_mean_free_path_1e-16_ohm_m2": 15.7, "lowest_plasma_frequency_eV": 2.56, "highest_plasma_frequency_eV": 3.94, "resistivity_times_mean_free_path_along_best_axis_1e-16_ohm_m2": 12.8, "resistivity_times_mean_free_path_along_worst_axis_1e-16_ohm_m2": 27.4}, "structure": {"cell": {"a": 9.788, "b": 5.655, "c": 11.74, "beta": 106.14}, "sites": [["Hf", "8f", 0.053, 0.086, 0.8993], ["Ti", "8f", 0.1142, 0.4251, 0.0922], ["Ti", "8f", 0.2151, 0.4119, 0.4079], ["N", "4c", 0.25, 0.25, 0], ["N", "8f", 0.0816, 0.2457, 0.5001], ["S", "4e", 0, 0.5678, 0.25], ["S", "8f", 0.174, 0.0915, 0.2496]], "relaxed_in": "r²SCAN", "starting_structure": "a calculated one from the Open Quantum Materials Database"}, "ground_state": {"method": "r²SCAN", "program": "dft", "energy_above_hull_meV_per_atom": 83, "magnetic_order": "none"}, "notes_on_the_results": {"notes": ["The plasma frequency is 3.94 eV along a, 3.85 along b and 2.56 normal to the ab plane, with a root mean square of 3.51. On their own k-mesh, these sums have 0.43 states per eV and atom at the Fermi level.", "The resistivity times λ is 12.8 × 10⁻¹⁶ Ω m² along a, 13.1 along b and 27.4 normal to the ab plane, with a harmonic mean of 15.7."]}, "run_times": {"this_property": ["r²SCAN single point with band energies, 5 runs (24 atoms, 144 k-points): from 44 s (bands at 78 k-points) to 3.5 min (bands at 320 k-points) on 16 vCPUs (Intel Xeon), summing to 8.5 min.", "BoltzTraP2, band interpolation and Boltzmann transport, 3 runs (24 atoms, 11 bands): from 4 s (78 irreducible k-points) to 5 s (481 irreducible k-points) on 4 vCPUs (Intel Xeon), summing to 13 s.", "Together these used 2.3 vCPU-hours."]}}